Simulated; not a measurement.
{"formula": "GeF2", "space_group": "P2_12_12_1", "property": "Pockels effect", "method": {"name": "r²SCAN perturbation theory for χ⁽²⁾, the Raman tensors and the Born charges, and r²SCAN+rVV10 finite displacements for the vibrations at Γ, in a clamped cell at 0 K and at low optical frequency", "program": "The DFT code, with our own scripts for combining those by Veithen, Gonze and Ghosez's formula", "known_error": "In our tests on ten bulk crystals with gaps over 1.5 eV in r²SCAN, a main entry was typically 16% from the measured one and 0.6 to 1.3 times it, but three or four times off against films of AlN and GaN, and other entries were rougher."}, "notes": ["r is in Voigt's notation, with x, y and z along a, b and c. Symmetry gives the entries that aren't listed, and all change sign in the inverted crystal.", "Each largest value is over all polarisations of the light and directions of the field. The field's sense, which isn't given, is the one that makes r positive, and its parts' signs follow that.", "A field E changes the refractive index n by −n³rE/2.", "The remaining notes are on the crystal's structure and ground state.", "The gap of a halide in r²SCAN+rVV10 is typically 25 to 35% too narrow, by our tests."], "caution": "Some of these results are doubtful; see the notes after them.", "values": {"largest_r_pm_per_V": 6.64, "largest_n3r_pm_per_V": 35.0, "largest_n3r_over_the_permittivity_along_the_field_pm_per_V": 1.67, "of_the_largest_r": {"light_polarised": "at θ = 90° from z and φ = 45° from x", "field": "along c", "electrons_part_pm_per_V": 0.11, "ions_part_pm_per_V": 6.54, "clamped_permittivity_along_the_field": 22.3, "vibrations_that_give_most": [{"frequency_cm-1": 46, "part_pm_per_V": 4.1, "kinetic_energy": "71% on Ge and 29% on F"}, {"frequency_cm-1": 149, "part_pm_per_V": 2.05, "kinetic_energy": "58% on Ge and 42% on F"}, {"frequency_cm-1": 179, "part_pm_per_V": 0.8, "kinetic_energy": "93% on F"}]}, "of_the_largest_n3r_over_the_permittivity": {"light_polarised": "at θ = 73° from z and φ = 49° from x", "field": "at θ = 50° from z and φ = 9° from x", "refractive_index": 1.744, "r_pm_per_V": 4.72, "electrons_part_pm_per_V": 0.1, "ions_part_pm_per_V": 4.62, "clamped_permittivity_along_the_field": 15.0, "vibrations_that_give_most": [{"frequency_cm-1": 46, "part_pm_per_V": 2.38, "kinetic_energy": "71% on Ge and 29% on F"}, {"frequency_cm-1": 149, "part_pm_per_V": 1.19, "kinetic_energy": "58% on Ge and 42% on F"}]}, "r_pm_per_V": {"r63": 6.64, "r52": 3.06, "r41": 2.25}, "electrons_parts_pm_per_V": {"r63": 0.11, "r52": 0.11, "r41": 0.1}, "ions_parts_pm_per_V": {"r63": 6.54, "r52": 2.95, "r41": 2.15}, "refractive_indices_for_light_polarised": {"along a": 1.702, "along b": 1.778, "along c": 1.747}}, "structure": {"cell": {"a": 4.458, "b": 5.118, "c": 8.02}, "sites": [["Ge", "4a", 0.2479, 0.0052, 0.1271], ["F", "4a", 0.0399, 0.5886, 0.5275], ["F", "4a", 0.0691, 0.2337, 0.2841]], "relaxed_in": "r²SCAN+rVV10", "starting_structure": "a measured one from the Crystallography Open Database"}, "ground_state": {"method": "r²SCAN+rVV10", "program": "dft", "energy_above_hull_meV_per_atom": 21, "magnetic_order": "none"}, "notes_on_the_results": {"notes": ["The electrons' response keeps r²SCAN's own gap, which is about 4.5 eV on its k-mesh, though a mesh can miss the band edges. The cell is clamped, as above its acoustic resonances, so the part that a piezoelectric strain adds is left out.", "An error of 0.06 eV/Å² in the force constants could change the largest r by up to about 0.86 pm/V.", "The product n³r is largest for about the same light and field as r.", "An error of 0.06 eV/Å² in the force constants could change the r in the largest n³r over the permittivity by up to about 0.56 pm/V.", "The remaining notes are on the crystal's structure and ground state.", "Its volume ends 9% smaller than in the measured structure from which it began. The calculation leaves out thermal and zero-point expansion."]}, "run_times": {"this_property": ["r²SCAN DFPT Raman tensors and χ⁽²⁾ with their ground state (12 atoms, 24 k-points, 60-point k-mesh for the density and further k-points of its own for the field's response): 46 s on 16 vCPUs (AMD EPYC).", "r²SCAN+rVV10 finite-difference Γ-point phonons with their ground state (12 atoms, 48 k-points): 40 s on 16 vCPUs (AMD EPYC).", "r²SCAN DFPT permittivity and Born charges with their ground state (12 atoms, 48 k-points, further k-points of its own for the field's response): 9 s on 16 vCPUs (AMD EPYC).", "Together these used 25 vCPU-minutes."]}}